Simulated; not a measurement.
{"property": "charge levels of a point defect", "host": "bixbyite In₂O₃", "formula": "In2O3", "space_group": "Ia-3", "defect": "Ti on a site of In", "symbol": "Ti_In", "method": "The defects' values and the gaps are calculated by DFT, and not measured. The main ones are the hybrid HSE06's, with PBE0's and r²SCAN's beside them where those were obtained. The program is the DFT code, a plane-wave PAW code, at 420 eV, with one mean-value k-point in each supercell. In every functional the cell is held at r²SCAN's lattice, and the host's sites and the distances between them are r²SCAN's. At each charge r²SCAN relaxed many starts in the small cell (sites, bonds made or broken, spins and random moves), and the best of those in the main cell. HSE06 then relaxed the best few at the charges that might be stable, with further starts where a carrier might settle on one atom. PBE0, whose gap is wider, relaxed HSE06's lowest states again. Charged cells have Kumagai and Oba's correction (Phys. Rev. B 89, 195205), by our own code, with the static permittivity. Band edges are the perfect crystal's in the same functional, a hybrid's from a coarse mesh plus r²SCAN's change to a fine one, and they aren't shifted to the measured gap. As a check of the size, r²SCAN's lowest structures were relaxed again in the large cell. There is no spin–orbit coupling, dispersion term or vibrational energy. Each run's spin is collinear and fixed. Open shells with no net spin were tried only on dangling bonds in a covalent crystal, or where some moments had turned over by themselves. Holes on separate anions were mostly tried only with parallel spins, so their net spin is undecided.", "known_error": "Against 60 measured levels of pairs, most of them in Si and none a deep one in an oxide, this method's HSE06 missed by 0.09 eV on average and by at most 0.42, so close levels or spins may be in the wrong order, and 14 of the 60 came out metastable or at or beyond a band's edge. Against 18 measured binding energies HSE06 missed by 0.21 eV on average and by at most 0.74, nearly always binding too strongly. Other functionals' values weren't checked against measurements. Levels in wide-gap oxides and nitrides are probably less sure, since they move with the share of exact exchange. The large cell moved about 95% of r²SCAN's levels and bindings by 0.09 eV or less, though it tends to move a layered host's further. Searching 61 defects again, with three times the random moves, found a lower state in HSE06 for 5 of them, by 0.2 to 0.5 eV, and at 7 of 183 stable charges.", "definitions": "Each charge has the lowest sites, shape and spin that were found for it, so a level may join states on unlike sites. Levels are thermodynamic. Stable charges, structures and unlabelled values are HSE06's. A level at or just beyond an edge is of a localised state, and may lie inside the real gap, above all where HSE06's is too narrow. Another functional's values are for the same charges, from its own valence band, and may lie outside its own gap. They're left out where no such state was obtained in it, or its lowest isn't counted. A state isn't counted if a carrier has over 30% of its weight spread on the far half of the atoms, so shallow, hydrogen-like levels are missing, and such a donor or acceptor shows as charged across the gap. Nor is one in which the host breaks down at an extreme charge, by joining its anions with more holes than the parts bring or by further atoms leaving their sites, though most that have a milder charge's shape do count, as do most pairs with v_O at +2. Such states weren't searched in full. A state's energy is its cell's less the perfect cell's, with its electrons exchanged at the valence band's top and no reservoir for its atoms. Its nearest atoms are in Å from its middle. An atom's moment is the spin in its share of the cell, which can be a neighbour's dangling bond's. A small v is a vacancy.", "notes_with_values_in_HSE06_unless_they_name_another_method": ["Some of these results are doubtful; see the notes after them."], "band_gap_eV": {"HSE06": 2.6, "PBE0": 3.3, "r2SCAN": 1.66}, "stable_charges_in_HSE06": [1], "charge_transition_levels": [], "states": [{"method": "HSE06", "charge": 1, "stable_for_fermi_levels_eV": [0.0, 2.6], "net_spin_μB": 0, "structure": "One Ti lies on a 6-fold site of In, with 6 O at 1.92 to 2.16 Å.", "energy_eV": {"HSE06": 3095.901}, "of_which_Kumagai_Oba_correction_eV": 0.104, "nearest_atoms": ["Ti 0.00 0.00 0.00", "O 1.39 0.87 -1.01", "O 1.39 -0.87 1.01", "O -0.66 -1.21 -1.40", "O -0.66 1.21 1.40", "O -1.22 1.37 -1.15", "O -1.22 -1.37 1.15"], "next_state_found": {"method": "HSE06", "higher_by_eV": {"HSE06": 0.16}, "net_spin_μB": 0, "structure": "One Ti lies on a 6-fold site of In, with 6 O at 2.00 Å."}}], "search": {"charges_tried": [-1, 0, 1, 2, 3], "r2SCAN_relaxations_in_the_small_cell": 274, "r2SCAN_relaxations_in_the_main_cell": 11, "HSE06_relaxations": 8}, "host_crystal": {"lattice": "relaxed in r²SCAN", "primitive_cell_Å": ["5.0785 5.0785 5.0785", "5.0785 -5.0785 -5.0785", "-5.0785 5.0785 -5.0785"], "atoms_Å": ["In 0.0000 0.0000 0.0000", "In 0.0000 5.0785 0.0000", "In 0.0000 0.0000 -5.0785", "In 5.0785 0.0000 0.0000", "In -2.1945 5.0785 -2.5393", "In 7.2731 0.0000 -2.5393", "In 2.1945 0.0000 -2.5393", "In 2.8840 5.0785 -2.5393", "In 2.5393 2.8840 0.0000", "In 2.5393 2.1945 -5.0785", "In 7.6178 2.1945 0.0000", "In -2.5393 2.8840 -5.0785", "In 0.0000 2.5393 -7.2731", "In 5.0785 2.5393 2.1945", "In 5.0785 2.5393 -2.8840", "In 0.0000 2.5393 -2.1945", "O 0.9685 1.4232 -3.7361", "O 4.1100 3.6553 -1.3424", "O -0.9685 3.6553 -3.7361", "O 6.0471 1.4232 -1.3424", "O 0.9685 8.7339 -1.3424", "O 4.1100 -3.6553 -3.7361", "O -0.9685 6.5017 -1.3424", "O 6.0471 -1.4232 -3.7361", "O 1.3424 6.0471 -3.6553", "O 3.7361 -0.9685 -1.4232", "O 1.3424 4.1100 -1.4232", "O 3.7361 0.9685 -3.6553", "O 3.7361 6.0471 3.6553", "O 1.3424 -0.9685 -8.7339", "O 3.7361 4.1100 1.4232", "O 1.3424 0.9685 -6.5017", "O 1.4232 6.4210 0.9685", "O 3.6553 -1.3424 -6.0471", "O 3.6553 6.4210 -0.9685", "O 1.4232 -1.3424 -4.1100", "O 3.6553 3.7361 -4.1100", "O 1.4232 1.3424 -0.9685", "O 1.4232 3.7361 -6.0471", "O 3.6553 1.3424 0.9685"], "static_permittivity_in_r2SCAN_xx_yy_zz": [10.5, 10.5, 10.5], "supercells": {"small": {"atoms": 80, "nearest_image_Å": 10.2}, "main": {"atoms": 160, "nearest_image_Å": 14.4, "matrix": [[-1, 1, 0], [-1, -1, -2], [-1, -2, -1]], "k_point": [-0.02, 0.52, -0.25]}, "large": {"atoms": 320, "nearest_image_Å": 17.6}}}, "notes_on_the_results": {"notes_with_values_in_HSE06_unless_they_name_another_method": ["Ti_In(+3) has a state in which atoms of the host have joined or left their sites to take the further holes, which isn't counted. It would lie under the less positive charges for a Fermi level below 0.45 eV.", "In HSE06 the host traps a hole by itself, 0.11 eV from the band's edge, so a further one that a defect holds no more than 0.05 eV deeper isn't counted."]}, "run_times": ["search of many r²SCAN relaxations, four at a time, in the small cell, 5 runs (80 atoms): 470 to 1,703 s each on 16 vCPUs (AMD EPYC).", "r²SCAN relaxation, in the main cell, 12 runs: 62 to 238 s each on 8 vCPUs (AMD EPYC).", "HSE06 band edges, in the primitive cell (40 atoms): 15 s on 32 vCPUs (AMD EPYC).", "r²SCAN band edges, in the primitive cell, 2 runs (40 atoms): 7 to 12 s each on 32 vCPUs (AMD EPYC).", "HSE06 relaxation, in the main cell, 9 runs: 6 to 24 s each on one H100.", "r²SCAN relaxation, in the large cell: 54 s on 32 vCPUs (AMD EPYC).", "r²SCAN relaxation, in the large cell, 2 runs: 6 to 18 s each on one H100.", "PBE0 relaxation, in the main cell, 3 runs: 6 to 10 s each on one H100.", "PBE0 band edges, in the primitive cell (40 atoms): 12 s on 32 vCPUs (AMD EPYC)."]}